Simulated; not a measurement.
{"formula": "Tl2Cu2S3", "space_group": "Pnma", "property": "Bader charges", "method": {"name": "r²SCAN, with Bader's analysis of the density", "program": "our DFT code", "known_error": "In our tests on over 100 crystals, our DFT code's and VASP's mean charges of an element differed by 0.01 e in the median, and by about 0.3 e at most, in perchlorates, where our DFT code's match a calculation with all the electrons."}, "notes": ["Sites are numbered by element in the order of the structure's list, and are given only where an element's atoms differ by 0.05 e or more.", "A Bader charge is not an oxidation state: in a salt it's usually smaller, and in an alloy it also counts how the atoms share the space.", "Our own script averages the atoms' charges, and gives any maximum of the density on a bond between two like atoms of a non-metal or metalloid to those atoms.", "The values leave out spin–orbit coupling.", "The remaining notes are on the crystal's structure and ground state.", "r²SCAN puts Cu's and Ag's filled d levels too high, so such a compound's gap is typically 0.6 to 1.1 eV too narrow, and can close."], "caution": "The crystal's structure or ground state is in some doubt; see the notes after the results.", "structure": {"cell": {"a": 12.509, "b": 3.981, "c": 12.446}, "sites": [["Tl", "4c", 0.0663, 0.25, 0.2555], ["Tl", "4c", 0.1752, 0.25, 0.5804], ["Cu", "4c", 0.2021, 0.25, 0.8498], ["Cu", "4c", 0.4256, 0.25, 0.4754], ["S", "4c", 0.1253, 0.25, 0.056], ["S", "4c", 0.3635, 0.25, 0.2953], ["S", "4c", 0.381, 0.25, 0.8793]], "relaxed_in": "r²SCAN", "starting_structure": "a calculated one from the Materials Project"}, "values": {"mean_charges_e": {"Tl": 0.74, "Cu": 0.52, "S": -0.84}, "charges_of_unlike_sites_e": {"Tl1": 0.86, "Tl2": 0.63, "S1": -0.87, "S2": -0.87, "S3": -0.79}, "mean_basin_volumes_Å3": {"Tl": 26.9, "Cu": 13.4, "S": 24.8}}, "ground_state": {"method": "r²SCAN", "program": "our DFT code", "energy_above_hull_meV_per_atom": 38, "magnetic_order": "none"}, "notes_on_the_results": {"notes": ["The remaining notes are on the crystal's structure and ground state.", "The ground state's band edges weren't searched for again with spin–orbit coupling, so its gap with that may be too wide."]}, "run_times": {"this_property": ["Our DFT code, r²SCAN single point with Bader charges (28 atoms, 90 k-points): 27 s on 16 vCPUs (AMD EPYC)."]}}